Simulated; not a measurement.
{"material": "amorphous TeO₂", "defect": "interstitial N", "method": "These results are calculated by density functional theory, in the hybrid HSE06 unless a key names another functional. The film is modelled by 6 periodic cells, with no surface, which were chosen from 8 for a low energy and a wide gap. First the learned potential PET-MAD-S 1.6 quenched them from the melt at about 50 K/ps, with springs to keep hot anions from pairing. r²SCAN then aged each by keeping whichever of over 100 local disturbances lowered it, and r²SCAN+rVV10 relaxed it to zero stress. Plain r²SCAN then relaxed its atoms once more. Each site is a random hollow of a cell. The film only relaxes about the defect, and isn't melted or annealed with it, so an impurity that was there during growth may be bonded otherwise. The search can move the defect by a bond or more, and to another place at each charge. Our plane-wave PAW DFT code relaxed each charge at fixed volume and spin, first in r²SCAN (500 eV) from distorted starts and from the neighbouring charges' structures, and then in HSE06 (450 eV) from the best of those, at Γ. Spin–orbit coupling and zero-point motion are left out. Charged cells have Kumagai and Oba's correction, and vertical levels that of Gake et al., both in our own code, with the film's dielectric constants from perturbation theory in r²SCAN, at Γ in one to three of its cells.", "known_error": "In our tests, mostly on vacancies, H and main-group guests in oxides and nitrides, a site's thermodynamic level in HSE06 moved by 0.05 eV in VASP at the same structures (root mean square), by 0.2 in a cell four times as large, and by 0.2 with 60% more starts, which moved a mean of six sites by 0.1. Most hardly moved, and a few by 1 eV or more. Those starts moved HSE06's vertical levels by 0.4 eV, and formation energies in both HSE06 and r²SCAN by 0.2, apart from two sites in Si₃N₄. Where we compared them, HSE06's gaps of such cells lay from about 1.5 eV under measured ones (SiO₂ and AlN) to about 1 over (Nb₂O₅), so whether a level near an edge is in a real film's gap isn't settled.", "check_against_measurements": "In HSE06, eleven vertical levels in amorphous oxides were 0.9 eV from measured absorption, photoemission and detrapping energies (root mean square), which misses our bar of 0.6, though an absorption also has the attraction that these leave out. The error in a change was 1.2 eV, against 2.1 for predicting none. HSE06's thermodynamic levels in two silicate glasses failed against redox potentials in melts: under 80% of pairs were in order, and changes were worse than predicting none. A melt compensates each charge and these cells don't, and the errors follow the defect's charge, by about 1 eV for each unit.", "definitions": "A level is the Fermi level at which two relaxed charges are equal in energy, whatever barrier lies between them. A vertical level keeps the atoms of its first charge, and has no attraction between electron and hole. Each method's edges are its own highest filled and lowest empty levels of the same cell with nothing added. They can be tail states, and they and the film's own traps can lie on the miscoordinated atoms that a fast quench leaves. U is the level at which a charge gains an electron less that at which it loses one. It is given only at sites where every carrier is on or beside the defect, so its mean needn't be the difference of the mean levels. A carrier counts as spread if under about half of it lies in a sphere of 15 atoms' volume. So small a cell can't hold a shallow, hydrogen-like state. A state with no unpaired electron is spin-restricted. Each method has its own state of each charge, which is the lowest that it found, except that one with a spread carrier has to be 0.7 eV lower to count, and one with a carrier trapped elsewhere 0.5 eV. Charges that weren't tried can be lower, as the film itself can trap further carriers. A bond is any contact within 0.45 Å of the covalent radii's sum that no third atom bridges at over 80°. Formation energies have the Fermi level at the method's own valence edge, and exchange atoms with N₂ molecules. They leave out what the glass itself gained, where undoing the defect shows a gain. An atom's spin or share is that in its Voronoi cell.", "charges_tried": ["+1", "0", "−1", "−2", "−3"], "site": "2 of 6", "place_angstrom": [3.12, 6.34, 8.2], "the_host_cells_atoms_by_number_of_bonds_in_r2scan": {"O": {"1": 3, "2": 61, "3": 4}, "Te": {"3": 4, "4": 23, "5": 7}}, "structure_before_relaxing_made_from_the_r2scan_host": {"lattice_angstrom": [[11.875, -0.274, -0.096], [-0.276, 11.321, -0.369], [-0.094, -0.368, 12.148]], "positions_angstrom": {"O1": [9.17, 8.44, 3.34], "O2": [10.8, 4.76, 4.4], "O3": [7.98, 9.29, 10.76], "O4": [1.72, 1.35, 4.71], "O5": [10.44, 8.82, 9.7], "O6": [8.08, 7.05, 5.63], "O7": [1.74, 7.91, 6.35], "O8": [5.51, 1.97, 8.51], "O9": [10.52, 5.66, -0.03], "O10": [5.07, 6.72, 0.19], "O11": [6.28, 2.93, 11.0], "O12": [9.37, 10.06, 1.0], "O13": [4.17, 10.46, 2.33], "O14": [7.7, 7.61, 0.22], "O15": [1.58, 10.62, 2.7], "O16": [9.9, 0.14, 11.17], "O17": [0.99, 3.22, 6.39], "O18": [2.23, 3.52, 2.5], "O19": [8.88, -0.44, 8.78], "O20": [7.36, 4.9, 0.74], "O21": [0.76, 5.77, 2.8], "O22": [0.25, 9.66, 0.37], "O23": [8.53, 2.53, 0.25], "O24": [11.3, 3.49, 1.81], "O25": [9.16, 2.51, 4.29], "O26": [6.37, 0.88, 1.3], "O27": [0.35, 1.1, 0.58], "O28": [8.55, 2.21, 9.59], "O29": [0.3, 5.45, 7.47], "O30": [3.61, 11.14, 4.86], "O31": [8.28, 4.85, 3.25], "O32": [1.96, 0.86, 10.49], "O33": [6.3, 7.31, 8.41], "O34": [2.4, 10.84, -0.3], "O35": [9.06, -0.07, 3.71], "O36": [6.24, 4.85, 7.01], "O37": [5.52, 9.55, 0.29], "O38": [9.56, 2.47, 6.93], "O39": [11.2, 7.95, 7.11], "O40": [9.17, 9.71, 5.78], "O41": [3.91, 3.78, 5.82], "O42": [6.52, 9.47, 6.56], "O43": [0.54, 4.77, 10.27], "O44": [11.07, 10.39, 7.67], "O45": [6.29, 0.84, 3.87], "O46": [3.74, 2.68, 10.6], "O47": [1.04, 10.4, 5.82], "O48": [3.45, 1.93, 0.84], "O49": [1.85, 7.15, 0.04], "O50": [6.03, 10.06, 9.38], "O51": [10.93, 2.6, 11.46], "O52": [3.94, 6.44, 6.24], "O53": [4.9, 3.08, 2.72], "O54": [6.54, 3.3, 4.79], "O55": [8.67, 6.76, 9.83], "O56": [5.05, 7.75, 4.2], "O57": [4.21, 10.77, 7.48], "O58": [4.13, 5.55, 2.65], "O59": [2.5, 7.72, 3.89], "O60": [6.91, 4.81, 9.49], "O61": [3.84, 7.98, 10.49], "O62": [1.45, 7.14, 9.38], "O63": [10.05, 4.32, 8.85], "O64": [6.67, 6.88, 2.59], "O65": [2.94, 1.52, 7.27], "O66": [0.37, 8.28, 2.51], "O67": [1.61, 5.4, 5.06], "O68": [11.09, 0.78, 5.24], "Te69": [2.08, 4.7, 6.76], "Te70": [0.09, 4.82, 0.13], "Te71": [6.03, 10.66, 1.96], "Te72": [0.67, 7.16, 4.13], "Te73": [8.23, 6.32, 1.64], "Te74": [4.78, 7.26, 2.29], "Te75": [3.58, 8.12, 5.48], "Te76": [1.05, 1.15, 6.46], "Te77": [11.56, 5.77, 9.03], "Te78": [0.85, 9.36, 7.4], "Te79": [3.68, 0.81, 11.28], "Te80": [3.72, 3.85, 1.44], "Te81": [10.1, 9.98, 2.67], "Te82": [9.26, 0.92, 5.47], "Te83": [10.19, 2.45, 8.7], "Te84": [7.76, 8.7, 4.92], "Te85": [10.34, 1.6, 0.57], "Te86": [5.13, 3.48, 9.51], "Te87": [4.66, 0.97, 6.77], "Te88": [5.34, 4.9, 5.34], "Te89": [9.64, 9.16, 7.8], "Te90": [7.59, 5.99, 8.17], "Te91": [9.02, 4.38, 4.88], "Te92": [9.47, 8.36, -1.06], "Te93": [6.72, 2.46, 2.99], "Te94": [8.04, -0.22, 10.44], "Te95": [0.83, -0.55, 11.47], "Te96": [0.47, 3.98, 3.51], "Te97": [8.08, 3.63, 11.23], "Te98": [1.73, 9.13, 1.4], "Te99": [5.32, 9.12, 7.94], "Te100": [5.81, 7.73, 11.31], "Te101": [2.72, 6.45, 10.64], "Te102": [3.21, 0.54, 3.6], "N103": [3.12, 6.34, 8.2]}}, "gap_in_hse06_ev": 3.9, "gap_in_r2scan_ev": 3.06, "levels": [{"charges": "+1/0", "above_valence_edge_in_hse06_ev": 1.63, "below_conduction_edge_in_hse06_ev": 2.26, "above_valence_edge_in_r2scan_ev": 1.08}, {"charges": "0/−1", "above_valence_edge_in_hse06_ev": 1.8, "below_conduction_edge_in_hse06_ev": 2.09, "above_valence_edge_in_r2scan_ev": 1.43}, {"charges": "−1/−2", "above_valence_edge_in_hse06_ev": 2.64, "below_conduction_edge_in_hse06_ev": 1.25, "above_valence_edge_in_r2scan_ev": 2.01, "notes_on_hse06": ["Here the spin changes on the atoms beside the N, and hardly on the N itself."]}, {"charges": "−2/−3", "above_valence_edge_in_hse06_ev": 0.99, "below_conduction_edge_in_hse06_ev": 2.91, "above_valence_edge_in_r2scan_ev": 0.67, "notes_on_hse06": ["Here the spin changes on the atoms beside the N, and hardly on the N itself."]}, {"charges": "−1/−3", "above_valence_edge_in_hse06_ev": 1.81, "below_conduction_edge_in_hse06_ev": 2.08, "above_valence_edge_in_r2scan_ev": 1.34}], "vertical_levels": [{"from_charge": "+1", "to_charge": "0", "above_valence_edge_in_hse06_ev": 3.0, "below_conduction_edge_in_hse06_ev": 0.9}, {"from_charge": "0", "to_charge": "+1", "above_valence_edge_in_hse06_ev": 0.18, "below_conduction_edge_in_hse06_ev": 3.72}, {"from_charge": "0", "to_charge": "−1", "above_valence_edge_in_hse06_ev": 3.36, "below_conduction_edge_in_hse06_ev": 0.54}, {"from_charge": "−1", "to_charge": "0", "above_valence_edge_in_hse06_ev": 0.53, "below_conduction_edge_in_hse06_ev": 3.37}, {"from_charge": "−2", "to_charge": "−1", "above_valence_edge_in_hse06_ev": 0.44, "below_conduction_edge_in_hse06_ev": 3.46}, {"from_charge": "−2", "to_charge": "−3", "above_valence_edge_in_hse06_ev": 2.38, "below_conduction_edge_in_hse06_ev": 1.52}, {"from_charge": "−3", "to_charge": "−2", "above_valence_edge_in_hse06_ev": 0.16, "below_conduction_edge_in_hse06_ev": 3.73}], "u_by_charge_in_hse06_ev": {"0": 0.17, "−1": 0.84, "−2": -1.66}, "states_in_hse06": [{"charge": "+1", "unpaired_electrons": 0, "carriers": "on or beside the defect", "lowest_of_the_charges_tried_at_fermi_levels": "below 1.63 eV", "formation_energy_in_hse06_ev": 1.58, "formation_energy_in_r2scan_ev": 1.87, "correction_included_in_hse06_ev": 0.11, "bonds_of_the_added_N": "O at 1.16, Te at 2.21 Å", "new_bonds_between_anions": ["O29–N103 at 1.16 Å"], "other_minima": [{"uncorrected_energy_over_this_in_hse06_ev": -0.09, "unpaired_electrons": 0, "carriers": "some trapped elsewhere in the film"}, {"uncorrected_energy_over_this_in_hse06_ev": 0.26, "unpaired_electrons": 2}], "unpaired_electrons_tried_in_either_method": [0, 2], "starts": {"HSE06": 3, "r²SCAN": 30}, "largest_force_ev_per_angstrom": 0.019, "relaxed_positions_of_atoms_that_moved_over_0.15_angstrom": {"O2": [10.74, 4.81, 4.13], "O9": [10.79, 5.57, -0.09], "O17": [1.17, 3.34, 6.47], "O29": [-0.72, 5.74, 6.8], "O31": [8.13, 4.91, 3.29], "O41": [3.92, 3.87, 5.7], "O43": [0.67, 4.62, 10.31], "O47": [1.08, 10.54, 5.89], "O49": [2.0, 7.07, 0.14], "O62": [1.4, 7.06, 9.55], "O63": [10.11, 4.32, 9.01], "Te69": [2.41, 4.77, 6.62], "Te70": [0.24, 4.61, 0.18], "Te77": [11.5, 5.76, 9.56], "Te88": [5.5, 4.9, 5.26], "N103": [0.17, 5.68, 7.54]}}, {"charge": "0", "unpaired_electrons": 1, "carriers": "on or beside the defect", "lowest_of_the_charges_tried_at_fermi_levels": "above 1.63 eV and below 1.80 eV", "formation_energy_in_hse06_ev": 3.22, "formation_energy_in_r2scan_ev": 2.95, "bonds_of_the_added_N": "O at 1.25, Te at 2.09, Te at 2.25 Å", "new_bonds_between_anions": ["O52–N103 at 1.25 Å"], "atoms_with_most_spin": [{"atom": "N103", "spin": 0.5}, {"atom": "O52", "spin": 0.4, "from_the_added_atom_angstrom": 1.3, "bonds": "N at 1.25 Å"}], "unpaired_electrons_tried_in_either_method": [1, 3], "starts": {"HSE06": 1, "r²SCAN": 35}, "largest_force_ev_per_angstrom": 0.036, "relaxed_positions_of_atoms_that_moved_over_0.15_angstrom": {"O8": [5.56, 2.12, 8.42], "O17": [0.57, 3.06, 6.48], "O25": [9.32, 2.45, 4.24], "O31": [8.45, 4.81, 3.1], "O32": [2.04, 0.7, 10.61], "O34": [2.33, 10.64, -0.1], "O36": [6.42, 4.88, 6.91], "O41": [4.15, 3.66, 5.87], "O47": [0.96, 10.27, 5.76], "O52": [3.63, 6.16, 7.48], "O54": [6.84, 3.33, 4.64], "O62": [1.31, 7.23, 9.48], "O67": [1.67, 5.15, 5.17], "O68": [11.04, 0.61, 5.33], "Te69": [1.87, 4.36, 6.84], "Te76": [0.93, 1.0, 6.44], "N103": [4.14, 6.46, 6.37]}}, {"charge": "−1", "unpaired_electrons": 0, "carriers": "on or beside the defect", "lowest_of_the_charges_tried_at_fermi_levels": "above 1.80 eV and below 1.81 eV", "formation_energy_in_hse06_ev": 5.02, "formation_energy_in_r2scan_ev": 4.38, "correction_included_in_hse06_ev": 0.0, "bonds_of_the_added_N": "O at 1.35, Te at 2.00, Te at 2.03 Å", "new_bonds_between_anions": ["O52–N103 at 1.35 Å"], "other_minima": [{"uncorrected_energy_over_this_in_hse06_ev": 0.24, "unpaired_electrons": 0}], "unpaired_electrons_tried_in_either_method": [0, 2], "starts": {"HSE06": 2, "r²SCAN": 41}, "largest_force_ev_per_angstrom": 0.029, "relaxed_positions_of_atoms_that_moved_over_0.15_angstrom": {"O6": [7.93, 7.1, 5.65], "O7": [1.74, 8.03, 6.22], "O17": [0.82, 3.22, 6.24], "O25": [9.39, 2.46, 4.18], "O26": [6.39, 0.76, 1.19], "O29": [0.41, 5.55, 7.57], "O31": [8.47, 4.84, 3.04], "O33": [6.39, 7.46, 8.42], "O41": [3.91, 4.01, 5.89], "O42": [6.39, 9.52, 6.49], "O45": [6.42, 0.86, 3.78], "O52": [3.37, 6.24, 7.38], "O54": [6.97, 3.34, 4.59], "O62": [1.29, 7.26, 9.59], "O65": [2.94, 1.66, 7.18], "O67": [1.67, 5.42, 5.23], "Te69": [2.09, 4.58, 6.92], "Te72": [0.72, 7.03, 4.3], "Te75": [3.55, 8.32, 5.34], "Te88": [5.24, 5.26, 5.48], "Te91": [8.91, 4.26, 4.75], "Te93": [6.82, 2.46, 2.88], "Te98": [1.7, 9.0, 1.53], "N103": [4.13, 6.71, 6.37]}}, {"charge": "−2", "unpaired_electrons": 1, "carriers": "on or beside the defect", "formation_energy_in_hse06_ev": 7.66, "formation_energy_in_r2scan_ev": 6.4, "correction_included_in_hse06_ev": 0.12, "bonds_of_the_added_N": "Te at 1.94, Te at 2.01, Te at 2.11 Å", "atoms_with_most_spin": [{"atom": "Te69", "spin": 0.29, "from_the_added_atom_angstrom": 2.1, "bonds": "O at 1.89, O at 1.97, O at 1.98, O at 2.04, N at 2.11 Å"}, {"atom": "O52", "spin": 0.18, "from_the_added_atom_angstrom": 2.9, "bonds": "Te at 1.89, Te at 2.24 Å"}, {"atom": "O67", "spin": 0.16, "from_the_added_atom_angstrom": 2.9, "bonds": "Te at 2.04, Te at 2.13, Te at 2.26 Å"}], "unpaired_electrons_tried_in_either_method": [1], "starts": {"HSE06": 1, "r²SCAN": 36}, "largest_force_ev_per_angstrom": 0.035, "relaxed_positions_of_atoms_that_moved_over_0.15_angstrom": {"O3": [7.91, 9.4, 10.85], "O4": [1.7, 1.66, 4.76], "O5": [10.3, 8.94, 9.71], "O7": [1.92, 7.36, 6.73], "O9": [10.37, 5.61, 0.2], "O15": [1.5, 10.79, 2.73], "O17": [0.52, 2.84, 7.06], "O25": [9.47, 2.46, 4.25], "O26": [6.37, 0.75, 1.19], "O29": [0.35, 5.45, 7.72], "O30": [3.39, 11.28, 4.93], "O31": [8.32, 4.76, 3.06], "O37": [5.36, 9.45, 0.27], "O39": [11.09, 7.7, 7.34], "O41": [4.29, 3.43, 5.8], "O42": [6.35, 9.52, 6.44], "O43": [0.44, 4.94, 10.51], "O44": [11.06, 10.19, 7.51], "O47": [0.66, 9.3, 5.38], "O49": [1.91, 7.46, 0.21], "O52": [2.96, 5.48, 8.69], "O53": [5.09, 3.09, 2.67], "O54": [7.0, 3.14, 4.6], "O61": [3.83, 7.82, 10.41], "O62": [1.2, 7.33, 9.68], "O65": [2.97, 1.72, 7.32], "O67": [1.31, 5.42, 5.12], "O68": [11.09, 0.58, 5.43], "Te69": [2.17, 5.42, 6.98], "Te70": [-0.01, 4.85, 0.4], "Te72": [0.52, 7.28, 4.11], "Te75": [3.59, 7.92, 5.43], "Te77": [11.45, 5.83, 9.2], "Te78": [0.68, 9.15, 7.21], "Te91": [8.84, 4.22, 4.76], "Te93": [6.85, 2.35, 2.83], "Te96": [0.36, 4.13, 3.74], "Te99": [5.24, 9.25, 7.9], "Te101": [2.55, 6.43, 10.68], "Te102": [3.09, 0.67, 3.64], "N103": [3.92, 6.12, 6.05]}}, {"charge": "−3", "unpaired_electrons": 0, "lowest_of_the_charges_tried_at_fermi_levels": "above 1.81 eV", "formation_energy_in_hse06_ev": 8.65, "formation_energy_in_r2scan_ev": 7.06, "correction_included_in_hse06_ev": 0.24, "bonds_of_the_added_N": "Te at 1.93, Te at 2.00, Te at 2.14 Å", "unpaired_electrons_tried_in_either_method": [0], "starts": {"HSE06": 1, "r²SCAN": 20}, "largest_force_ev_per_angstrom": 0.022, "relaxed_positions_of_atoms_that_moved_over_0.15_angstrom": {"O3": [7.94, 9.39, 10.89], "O4": [1.68, 1.72, 4.84], "O5": [10.32, 8.92, 9.74], "O6": [7.92, 7.08, 5.65], "O7": [1.9, 7.27, 6.67], "O9": [10.39, 5.59, 0.16], "O12": [9.45, 9.89, 1.08], "O15": [1.46, 10.81, 2.8], "O17": [0.41, 2.72, 7.21], "O21": [0.55, 5.77, 2.69], "O25": [9.49, 2.42, 4.27], "O29": [0.39, 5.45, 7.8], "O30": [3.37, 11.31, 4.96], "O31": [8.33, 4.76, 3.08], "O32": [1.91, 1.0, 10.52], "O34": [2.43, 10.89, -0.46], "O36": [6.39, 4.86, 6.98], "O37": [5.37, 9.47, 0.29], "O38": [9.41, 2.35, 6.98], "O39": [11.07, 7.65, 7.36], "O40": [9.04, 9.7, 5.87], "O41": [4.35, 3.44, 5.81], "O42": [6.34, 9.52, 6.45], "O43": [0.45, 4.89, 10.51], "O44": [11.1, 10.14, 7.54], "O47": [0.71, 9.28, 5.44], "O49": [1.9, 7.44, 0.26], "O52": [3.07, 5.7, 8.76], "O53": [5.1, 3.07, 2.68], "O54": [7.03, 3.13, 4.61], "O55": [8.58, 6.9, 9.83], "O62": [1.17, 7.32, 9.75], "O65": [2.96, 1.74, 7.36], "O67": [1.3, 5.43, 4.95], "O68": [11.09, 0.53, 5.46], "Te69": [2.26, 5.33, 7.07], "Te70": [0.0, 4.82, 0.38], "Te75": [3.56, 7.9, 5.43], "Te77": [11.43, 5.79, 9.23], "Te78": [0.7, 9.06, 7.25], "Te87": [4.62, 1.13, 6.78], "Te89": [9.57, 9.07, 7.91], "Te91": [8.85, 4.19, 4.78], "Te93": [6.87, 2.33, 2.83], "Te96": [0.38, 4.12, 3.72], "Te99": [5.23, 9.25, 7.91], "Te101": [2.58, 6.4, 10.63], "Te102": [3.03, 0.69, 3.66], "N103": [3.99, 6.14, 6.08]}}]}